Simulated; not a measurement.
{"formula": "HfAu3", "space_group": "I4/mmm", "property": "Mössbauer parameters", "of": {"nucleus": "197Au"}, "method": {"name": "r²SCAN", "program": "dft", "known_error": "Those of linear gold(I) were 11 to 38% too small, and those of square-planar gold(III) up to 1.9 mm/s off, most of all where the measured one is near zero."}, "notes": ["Spin–orbit coupling is left out, which can move the gradients at and beside Hf and Au. In our tests it moved some heavy elements' by next to nothing, and Bi's in Bi₂Se₃ by over half.", "The line was fitted to shifts from −1.47 to +2.45 mm/s, so one outside that range may be further off."], "values": {"sites": {"Au1": {"isomer_shift_mm_per_s": null, "quadrupole_splitting_mm_per_s": 0.45, "Vzz_1e21_V_per_m2": 4.21, "asymmetry": 0, "Vzz_axis": "along c"}, "Au2": {"isomer_shift_mm_per_s": null, "quadrupole_splitting_mm_per_s": -0.85, "Vzz_1e21_V_per_m2": -8.04, "asymmetry": 0, "Vzz_axis": "along c"}}}, "structure": {"cell": {"a": 4.323, "c": 7.722}, "sites": [["Hf", "2a", 0, 0, 0], ["Au", "2b", 0, 0, 0.5], ["Au", "4d", 0, 0.5, 0.25]], "relaxed_in": "r²SCAN", "starting_structure": "a calculated one from the Alexandria database"}, "ground_state": {"method": "r²SCAN", "program": "dft", "energy_above_hull_meV_per_atom": 57, "magnetic_order": "none"}, "notes_on_the_results": {"notes": ["The parameters are for atoms at rest. Velocities are for the γ ray of 77.3 keV. The splitting has the sign of eQVzz, for the ground level's tabulated quadrupole moment Q of +547 mb (Stone, IAEA, INDC(NDS)-0833, 2021). A site's number counts its element's sites in the structure's order.", "At Au1 the isomer shift comes out as +1.39 mm/s.", "At Au2 the isomer shift comes out as +3.66 mm/s.", "By Löwdin's projections in the DFT code, Au1's d orbitals hold 9.65 electrons, and dxy + dx²−y² − (dxz + dyz)/2 − dz² is −0.04, with z along the axis of Vzz; Au2's d orbitals hold 9.59 electrons, and dxy + dx²−y² − (dxz + dyz)/2 − dz² is +0.03, with z along the axis of Vzz. These counts move charge from anions to cations, so they compare only between sites with like neighbours, and to about 0.03 electron. A positive imbalance makes Vzz more positive, but uneven p orbitals, which aren't counted, often outweigh it.", "The isomer shift is against a source in Pt, from the density at the nucleus by a straight line that is fitted to the measured shifts of 12 sites. It misses those by nearly a fifth of their range, so the shift isn't given as a value.", "The remaining notes are on the crystal's structure and ground state.", "The crystal lies 57 meV per atom above another structure of this formula, one from the Materials Project in space group Pmmn."]}, "run_times": {"this_property": ["r²SCAN single point with electric field gradients (4 atoms, 15,552 k-points): 2.6 min on 4 vCPUs (Intel Xeon).", "r²SCAN single point with electric field gradients on a coarser k-mesh as a check (4 atoms, 5,488 k-points): 97 s on 4 vCPUs (Intel Xeon).", "r²SCAN single point (4 atoms, 15×15×15 k-mesh): 23 s on 4 vCPUs (AMD EPYC).", "Together these used 18 vCPU-minutes."]}}